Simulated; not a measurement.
{"formula": "K3(HF)2(HSO4)(SO4)", "space_group": "C2", "property": "dielectric response", "method": {"name": "r²SCAN perturbation theory, at 0 K", "program": "dft"}, "notes": ["Any group that turns in the real crystal, and would add to the static permittivity, is held here in one orientation.", "The indices and the reflectance, at normal incidence, hold well below the gap and above the vibrations, and the polarisability is by Clausius and Mossotti's relation. A single permittivity is a mean over directions, and the single index and the reflectance follow from the mean electronic permittivity. The principal indices are listed lowest first, and the birefringence is their spread.", "Tensors have x along a and y in the plane of a and b, and a Born tensor is that of the atom at its site's listed position, with a row for each direction of the field. An element's sites are numbered in the structure's order.", "The listed frequencies are harmonic, at Γ and transverse, with each degenerate set given once. Stability away from Γ wasn't calculated.", "The static permittivity is for a cell that keeps its shape, so it leaves out any part from a piezoelectric strain.", "The remaining notes are on the crystal's structure and ground state.", "The gap in r²SCAN is typically 20 to 30% too narrow, by our tests."], "caution": "Some of these results are doubtful; see the notes after them.", "values": {"static_permittivity": 6.24, "electronic_permittivity": 2.12, "ionic_permittivity": 4.12, "refractive_index": 1.46, "principal_refractive_indices": [1.449, 1.457, 1.46], "birefringence": 0.011, "reflectance_below_the_gap": 0.034, "electronic_polarisability_Å3_per_formula_unit": 15.8, "static_permittivity_tensor": [[6.55, 0, 1.76], [0, 5.51, 0], [1.76, 0, 6.66]], "electronic_permittivity_tensor": [[2.1, 0, -0.01], [0, 2.13, 0], [-0.01, 0, 2.12]], "born_charges_e": [{"site": "K1", "mean": 1.19, "tensor": [[1.23, 0, 0.02], [0, 1.11, 0], [-0.07, 0, 1.23]]}, {"site": "K2", "mean": 1.21, "tensor": [[1.19, 0, -0.02], [0, 1.29, 0], [-0.02, 0, 1.17]]}, {"site": "K3", "mean": 1.19, "tensor": [[1.17, -0.07, -0.05], [-0.05, 1.26, 0], [-0.05, 0.05, 1.13]]}, {"site": "K4", "mean": 1.22, "tensor": [[1.24, -0.09, 0.04], [-0.04, 1.2, 0.01], [0.08, -0.05, 1.21]]}, {"site": "H1", "mean": 0.95, "tensor": [[1.19, 0.82, 0.15], [0.86, 1.22, 0.14], [0.37, 0.35, 0.44]]}, {"site": "H2", "mean": 0.78, "tensor": [[0.35, -0.12, -0.18], [-0.19, 0.64, 0.47], [-0.39, 0.72, 1.34]]}, {"site": "H3", "mean": 0.89, "tensor": [[1.02, 0.67, 0], [0.96, 1.29, 0.05], [-0.01, 0.03, 0.36]]}, {"site": "S1", "mean": 3.29, "tensor": [[3.14, 0.17, 0.12], [-0.26, 3.21, 0.23], [-0.21, -0.2, 3.52]]}, {"site": "S2", "mean": 3.17, "tensor": [[3.0, -0.07, -0.13], [-0.04, 3.27, 0.03], [0.19, 0.13, 3.24]]}, {"site": "O1", "mean": -1.49, "tensor": [[-1.29, -0.45, -0.4], [-0.4, -1.37, -0.54], [-0.38, -0.48, -1.8]]}, {"site": "O2", "mean": -1.31, "tensor": [[-1.22, -0.22, -0.34], [-0.22, -1.04, -0.48], [-0.37, -0.66, -1.67]]}, {"site": "O3", "mean": -1.44, "tensor": [[-1.14, -0.08, -0.03], [-0.01, -2.25, -0.03], [0.02, 0.03, -0.93]]}, {"site": "O4", "mean": -1.43, "tensor": [[-1.15, -0.23, 0.43], [-0.1, -1.19, 0.09], [0.65, 0.18, -1.96]]}, {"site": "O5", "mean": -1.25, "tensor": [[-1.07, 0.08, 0.4], [0.1, -1.0, -0.17], [0.39, -0.17, -1.7]]}, {"site": "O6", "mean": -1.26, "tensor": [[-0.99, -0.32, 0.19], [-0.31, -1.69, 0.38], [0.11, 0.32, -1.1]]}, {"site": "O7", "mean": -1.3, "tensor": [[-1.95, 0.03, -0.09], [0.16, -0.93, 0.01], [-0.04, 0.06, -1.01]]}, {"site": "O8", "mean": -1.28, "tensor": [[-1.45, 0.56, -0.01], [0.52, -1.49, 0.02], [-0.12, 0.06, -0.91]]}, {"site": "F1", "mean": -0.98, "tensor": [[-1.07, 0.46, -0.1], [0.47, -1.15, 0.07], [-0.21, 0.2, -0.71]]}, {"site": "F2", "mean": -0.94, "tensor": [[-0.98, -0.33, 0.01], [-0.52, -1.18, -0.02], [0.02, -0.04, -0.65]]}], "infrared_active_frequencies_cm-1": [33, 47, 57, 60, 71, 72, 78, 80, 81, 83, 89, 91, 95, 97, 98, 103, 103, 106, 107, 111, 117, 117, 120, 125, 125, 127, 127, 133, 136, 137, 142, 143, 148, 148, 150, 152, 157, 159, 160, 163, 165, 170, 173, 190, 197, 209, 213, 314, 315, 360, 362, 410, 413, 424, 425, 439, 442, 493, 495, 572, 573, 581, 584, 587, 589, 600, 603, 625, 626, 636, 638, 846, 858, 906, 908, 970, 970, 1000, 1000, 1015, 1032, 1035, 1042, 1049, 1050, 1088, 1090, 1124, 1127, 1137, 1187, 1198, 1199, 1206, 1224, 1235, 1238, 1330, 1341, 2333, 2351, 2507, 2523, 2871, 2873], "permittivity_that_each_adds": [0.98, 0.0, 0.0, 0.02, 0.01, 0.04, 0.04, 0.01, 0.31, 0.01, 0.02, 0.0, 0.02, 0.02, 0.03, 0.01, 0.0, 0.11, 0.14, 0.08, 0.0, 0.08, 0.0, 0.1, 0.01, 0.03, 0.01, 0.17, 0.21, 0.01, 0.03, 0.07, 0.03, 0.03, 0.08, 0.05, 0.06, 0.14, 0.02, 0.02, 0.1, 0.16, 0.06, 0.0, 0.01, 0.11, 0.0, 0.0, 0.01, 0.03, 0.05, 0.0, 0.0, 0.0, 0.0, 0.01, 0.0, 0.0, 0.02, 0.01, 0.0, 0.01, 0.0, 0.01, 0.0, 0.02, 0.02, 0.01, 0.0, 0.01, 0.01, 0.03, 0.0, 0.0, 0.0, 0.0, 0.0, 0.0, 0.0, 0.05, 0.0, 0.01, 0.08, 0.0, 0.02, 0.0, 0.02, 0.0, 0.0, 0.01, 0.01, 0.02, 0.04, 0.01, 0.0, 0.01, 0.01, 0.01, 0.0, 0.03, 0.03, 0.01, 0.02, 0.01, 0.02], "other_optical_frequencies_cm-1": [], "highest_polar_longitudinal_frequency_cm-1": 2913}, "structure": {"cell": {"a": 20.543, "b": 6.138, "c": 8.217, "beta": 109.89}, "sites": [["K", "2a", 0, 0, 0], ["K", "2b", 0, 0.227, 0.5], ["K", "4c", 0.16, 0.4495, 0.0707], ["K", "4c", 0.2283, 0.4575, 0.6632], ["H", "4c", 0.0061, 0.4783, 0.1759], ["H", "4c", 0.0816, 0.7635, 0.6523], ["H", "4c", 0.1335, 0.1098, 0.3646], ["S", "4c", 0.0996, 0.7257, 0.3572], ["S", "4c", 0.1524, 0.9511, 0.862], ["O", "4c", 0.0572, 0.6292, 0.1868], ["O", "4c", 0.0789, 0.8552, 0.7521], ["O", "4c", 0.0802, 0.9607, 0.3566], ["O", "4c", 0.0833, 0.6119, 0.4976], ["O", "4c", 0.1452, 0.9946, 0.0297], ["O", "4c", 0.163, 0.1478, 0.7754], ["O", "4c", 0.1729, 0.7065, 0.3778], ["O", "4c", 0.2032, 0.7803, 0.8703], ["F", "4c", 0.0298, 0.36, 0.8373], ["F", "4c", 0.1695, 0.2215, 0.3676]], "relaxed_in": "r²SCAN", "starting_structure": "a measured one from the Crystallography Open Database"}, "ground_state": {"method": "r²SCAN", "program": "dft", "energy_above_hull_meV_per_atom": 0, "magnetic_order": "none"}, "notes_on_the_results": {"notes": ["Of the 4.12 that the ions add to the mean permittivity, 0.98 comes from the vibration at 33 cm⁻¹ (kinetic energy 56% O and 30% K). The polar vibrations' mean frequency, weighted by what each adds and taken over inverse squares, is 62 cm⁻¹.", "The lowest optical vibration's kinetic energy is 56% O and 30% K, and the highest one's 93% H.", "A proton lies in a short hydrogen bond, which harmonic vibrations describe poorly."], "on_the_method": {"known_error": "In our tests against measurements, in r²SCAN, electronic permittivities of main-group and closed-shell compounds were typically 4% too high (65 crystals), and static ones under 20 were 4% off (85, mostly measured at room temperature), but no tested crystal was molecular or hydrogen-bonded."}}, "run_times": {"this_property": ["r²SCAN DFPT Γ-point phonons, permittivity and Born charges with their ground state (36 atoms, 24 k-points, further k-points of its own for the field's response): 2.6 min on 16 vCPUs (Intel Xeon)."]}}